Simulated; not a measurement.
{"formula": "Ba2CaF6", "space_group": "Immm", "property": "refractive index and optical absorption", "method": {"name": "r²SCAN by independent particles, moved to HSE06's gap, without excitons, local fields, phonons or spin–orbit coupling", "program": "dft", "known_error": "In our tests on 54 crystals with direct gaps over 1.2 eV, it missed the refractive index measured below the gap by 3% on average, while Abbe numbers were about a quarter too high, and absorption near the edge was often only half the measured."}, "notes": ["The onsets rest on HSE06's gap, which is too narrow in such halides, and leave out excitons, which lower a real edge and so take back part of that error. In our tests on five, that gap lay from 1.5 eV under the measured edge of absorption to 0.3 above it.", "The remaining notes are on the crystal's structure and ground state.", "The gap of a halide in r²SCAN is typically 25 to 35% too narrow, by our tests."], "values": {"refractive_index_at_long_wavelengths": 1.5, "electronic_permittivity": 2.25, "refractive_index_at_589_nm": 1.51, "refractive_index_at_589_nm_by_polarisation": {"along a": 1.5, "along b": 1.51, "along c": 1.51}, "birefringence_at_long_wavelengths": 0.005, "birefringence_at_589_nm": 0.005, "abbe_number": 93, "onset_of_direct_absorption_at_1_per_μm_eV": 8.93, "onset_above_band_gap_eV": 0.27, "onset_of_direct_absorption_at_10_per_μm_eV": 9.57, "direct_absorption_at_589_nm_per_μm": 0, "efficiency_of_an_ideal_solar_cell_0.5_μm_thick_by_direct_absorption_percent": 0.0}, "structure": {"cell": {"a": 4.219, "b": 5.993, "c": 12.493}, "sites": [["Ba", "4i", 0, 0, 0.3368], ["Ca", "2a", 0, 0, 0], ["F", "4h", 0, 0.278, 0.5], ["F", "8l", 0, 0.2347, 0.1536]], "relaxed_in": "r²SCAN", "starting_structure": "a calculated one from the Alexandria database"}, "ground_state": {"method": "r²SCAN", "program": "dft", "energy_above_hull_meV_per_atom": 43, "magnetic_order": "none"}, "notes_on_the_results": {"notes": ["Every transition is moved up by 1.37 eV, which makes the least direct gap 8.72 eV, as in HSE06. The band gap in HSE06 is 8.66 eV, and without phonons nothing is absorbed between the two.", "The transition across r²SCAN's least direct gap, at Γ, is forbidden or nearly so: its Kane energy 2|p|²/m is under 0.01 eV. The first transition at that point whose mean Kane energy is 1 eV or more lies 0.24 eV higher.", "Some polarisation reaches 1 per μm at 8.80 eV, and at 8.96 eV all of them do, a spread of 0.17 eV. By axis, it is first reached at 8.96 eV along a, 8.80 eV along b and 8.95 eV along c.", "Up to 16 eV, the mean ε₂, smoothed, has a peak of 3.5 at 12.1 eV."]}, "run_times": {"this_property": ["HSE06 single point with band energies (9 atoms, 48 k-points, bands at 6 k-points): 12 s on 16 vCPUs (AMD EPYC).", "r²SCAN single point with independent-particle optics, 2 runs (9 atoms, 120 k-points): 9 s (1 k-point for the optics, 39 empty bands) and 4.0 min (52 empty bands) on 4 vCPUs (AMD EPYC).", "Together these used 20 vCPU-minutes."]}}